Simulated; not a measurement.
{"formula": "Er2V2O7", "space_group": "Fd-3m", "property": "band gap and magnetic moments under pressure", "method": {"name": "r²SCAN+U (U = 1 eV on V), from cells of slightly less and more volume with the shape and atoms relaxed, at 0 K", "program": "our DFT code", "known_error": "In our tests of r²SCAN on nine mostly stiff crystals without moments, the gap's dE/d ln V was on average 1.0 eV from the measured one and its dE/dP 7 meV per GPa, though a soft crystal's error per GPa can be many times that, and those tests say nothing of a magnet's slopes; none of those tests used our PAW files with 4f in the core."}, "notes": ["With 4f held in the core, the band edges are those of the other electrons, and the real crystal may have a 4f level between them.", "The remaining notes are on the crystal's structure and ground state.", "Er is calculated as trivalent, with its 4f electrons held in the core, so their moment and levels are left out. Its PAW file is pslibrary's, regenerated with an added f projector that was set by agreement with VASP.", "r²SCAN+U can choose the wrong magnetic order, or give one to a crystal that really has none.", "A U can give moments to a compound with one d electron that really has none, as it does the metal SrVO₃, and VO₂, whose ions really pair."], "caution": "Some of these results are doubtful; see the notes after them.", "structure": {"origin_choice": 2, "cell": {"a": 9.935}, "sites": [["Er", "16c", 0, 0, 0], ["V", "16d", 0.5, 0.5, 0.5], ["O", "8a", 0.125, 0.125, 0.125], ["O", "48f", 0.4184, 0.125, 0.125]], "relaxed_in": "r²SCAN+U (U = 1 eV on V)", "starting_structure": "a calculated one from the Materials Project"}, "values": {"gap_slope_with_pressure_meV_per_GPa": -1.2, "gap_slope_with_log_volume_eV": 0.26, "least_direct_gap_slope_with_log_volume_eV": -0.38, "log_moment_slope_with_log_volume": 0.48, "hydrostatic_bulk_modulus_GPa": 219}, "ground_state": {"method": "r²SCAN+U", "program": "our DFT code", "energy_above_hull_meV_per_atom": 37, "band_gap_eV": 0.53, "magnetic_order_without_4f_moments": "ferromagnetic"}, "notes_on_the_results": {"notes": ["With 2% less and more volume (steps of 0.02 in ln V), and the shape and atoms relaxed, in the same magnetic order, the pressure changes by +4.57 and −4.20 GPa, which is a bulk modulus of 219 GPa.", "The r²SCAN+U gap changes by −6 meV when squeezed and by +5 meV when stretched, so dE/d ln V is 0.26 eV and dE/dP is −1.2 meV per GPa.", "The least direct gap changes by +8 meV when squeezed and by −7 meV when stretched, so its dE/d ln V is −0.38 eV and its dE/dP is 1.7 meV per GPa.", "The integral of the spin density's size, which is 0.21 μB per atom, changes by −0.92% when squeezed and by +0.99% when stretched, so d ln m/d ln V is 0.48. The net moment doesn't change.", "A slope of under 1 eV in the volume is within the method's error, so even its sign is unsure.", "The remaining notes are on the crystal's structure and ground state.", "Learned potentials relaxed some other structures of this formula and put them higher, and DFT didn't calculate them, so one may still be lower."]}, "run_times": {"this_property": ["Our DFT code, r²SCAN+U relaxation in a fixed cell, 3 runs (22 atoms, 6×6×6 k-mesh, spin-polarised): from 21 s (3 steps) to 24 s (2 steps) on 16 vCPUs, summing to 67 s.", "Our DFT code, r²SCAN+U single point with band energies, 3 runs (22 atoms, 6×6×6 k-mesh, spin-polarised): from 9 s (bands at 9 k-points) to 14 s (bands at 23 k-points) on 16 vCPUs (AMD EPYC), summing to 34 s.", "Together these used 27 vCPU-minutes."]}}